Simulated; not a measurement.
{"formula": "CsIrGe", "space_group": "P4/nmm", "property": "magnetic ground state among collinear orders", "method": {"name": "r²SCAN+rVV10", "program": "dft", "known_error": "On metals with no moment on V to Ni or in an f shell in our tests, it told rightly whether a magnet has a net moment or is an antiferromagnet in 4 of 7, gave moments to 7 of 18 that have no magnetic order, and made weak magnets' moments several times too large. Its competing phases and elements may have used any of our builds. Put on one zero, their energies agreed within 0.13 meV per atom in nine of ten, but about one magnetic run in fifty ended in another state."}, "notes": ["The values with spin–orbit coupling rest on a further run, with no atom moved and the spins started along c. All the others leave it out.", "The polarisation is averaged over about 0.1 eV."], "caution": "Some of these results are doubtful; see the notes after them.", "structure": {"origin_choice": 2, "cell": {"a": 4.137, "c": 12.356}, "sites": [["Cs", "2c", 0.25, 0.25, 0.2711], ["Ir", "2a", 0.75, 0.25, 0], ["Ge", "2c", 0.25, 0.25, 0.8935]], "relaxed_in": "r²SCAN+rVV10", "starting_structure": "a calculated one from the Open Quantum Materials Database"}, "values": {"magnetic_order": "ferromagnetic", "kind_of_order_is_decided_in_this_method": false, "net_moment_μB_per_formula_unit": 0.11, "magnetisation_T": 0.012, "spin_polarisation_at_fermi_level_percent": 34, "with_spin_orbit": {"net_spin_moment_μB_per_formula_unit": 0.1}, "without_it_on_the_same_k_points": {"net_spin_moment_μB_per_formula_unit": 0.1}, "list_of_orders": [{"order": "parallel spins", "energy_meV_per_magnetic_atom": -3.6}, {"order": "no moments", "energy_meV_per_magnetic_atom": 0}]}, "ground_state": {"method": "r²SCAN+rVV10", "program": "dft", "energy_above_hull_meV_per_atom": 0}, "notes_on_the_results": {"notes": ["By their coarse meshes of k-points, the list's energies can be several meV off.", "The magnetic order is undecided, since the lowest states are too close to rank with confidence. The values are for one of them. The moment lies between the atoms. DFT often gives a metal weak moments that the real one lacks, so this one's may not be real.", "No state is clearly lower than this one, of those found from seven collinear starts. The list's distances and energies, per Cs, are from rougher runs with fewer k-points, on the structure relaxed from parallel spins. With the two compared states relaxed and with the full k-points, the best other state lies 3.4 meV per Cs higher. Most of the moment lies outside the spheres of the atoms that count as magnetic, so these energies aren't couplings between those atoms' spins. One rougher run, whose opposed spins are slight within the atomic spheres, ended 2.1 meV per Cs above parallel spins, and isn't counted among the other states."]}}